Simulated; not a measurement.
{"formula": "CaAc2VO6", "space_group": "P2_1/c", "property": "magnetic ordering temperature, exchange couplings and magnons", "method": {"name": "r²SCAN+U (U = 1 eV on V) fit to collinear orders' energies, with a classical Monte Carlo", "program": "The DFT code and UppASD 6.0.2", "known_error": "On oxides and fluorides with a U it was mostly too low, and came within a quarter of the measured ordering temperature for 7 of 9 in our first test but only 1 of 11 in a second, where it gave 0.1 to 2 times the measured one, and it was far too high for a ferromagnetic iodide."}, "notes": ["The couplings are from the energies of collinear orders, with the relaxed crystal held. 17 runs were made, in cells of up to 40 atoms. The k-meshes have 16 to 36 points.", "The Curie–Weiss temperature is much rougher than an ordering temperature, and can have the wrong sign where couplings compete.", "A coupling's neighbours are the number of such pairs that an atom of its first site has, on average.", "With the same couplings, quantum spins S would have mean-field and Curie–Weiss temperatures (S + 1)/S times as large as these classical ones.", "With a U the couplings and magnons may still be too strong. Classical spins order too low, which can hide that in the temperature.", "The values leave out spin–orbit coupling.", "The remaining notes are on the crystal's structure and ground state.", "r²SCAN+U can choose the wrong magnetic order, or give one to a crystal that really has none.", "A U can give moments to a compound with one d electron that really has none, as it does the metal SrVO₃, and VO₂, whose ions really pair."], "caution": "Some of these results are doubtful; see the notes after them.", "structure": {"cell": {"a": 5.838, "b": 5.909, "c": 9.945, "beta": 125.54}, "sites": [["Ca", "2a", 0, 0, 0], ["Ac", "4e", 0.2623, 0.0382, 0.7503], ["V", "2d", 0.5, 0, 0.5], ["O", "4e", 0.1928, 0.021, 0.2759], ["O", "4e", 0.2765, 0.6985, 0.0441], ["O", "4e", 0.3543, 0.2299, 0.0498]], "relaxed_in": "r²SCAN+U (U = 1 eV on V)", "starting_structure": "a calculated one from the Alexandria database"}, "values": {"neel_temperature_K": 2.5, "mean_field_temperature_K": 6.6, "curie_weiss_temperature_K": -6.0, "model_keeps_the_order": true, "magnon_bandwidth_meV": 3.6, "fastest_magnon_speed_km_per_s": 2.6, "mean_spins_with_what_they_induce_μB": {"V": 1.0}, "chief_couplings": [{"pair": "V–V", "distance_Å": 5.78, "neighbours": 4, "spins": "half opposed", "J_meV": 0.02}, {"pair": "V–V", "distance_Å": 5.81, "neighbours": 4, "spins": "half opposed", "J_meV": 0.03}, {"pair": "V–V", "distance_Å": 5.84, "neighbours": 2, "spins": "opposed", "J_meV": -0.2}, {"pair": "V–V", "distance_Å": 5.91, "neighbours": 2, "spins": "opposed", "J_meV": -0.66}, {"pair": "V–V", "distance_Å": 8.31, "neighbours": 2, "spins": "parallel", "J_meV": -0.02}]}, "ground_state": {"method": "r²SCAN+U", "program": "dft", "energy_above_hull_meV_per_atom": 3, "magnetic_order": "antiferromagnetic"}, "notes_on_the_results": {"notes": ["They are fitted to E = −Σ J e·e over pairs of unit vectors, so a positive J favours parallel spins. There are 6 couplings, out to 8.3 Å, which take in those of longer bonds. Of the couplings, 1 is too small to tell from none, and taken as none. The fit has no separate term for one bond within that reach, at 8.31 Å, so its coupling is either missing or taken in by others. The fit misses the energies by 0.00 meV per spin, where those energies span 1.8 meV per spin.", "All of one atom's couplings add up to: V +1.69 meV. In such a sum each counts as positive where it favours this order. In the model, parallel spins lie 1.6 meV per spin above this order, with the structure held.", "In the model this order is stable against every small turn, so no spiral, canting or other order lies lower.", "In one direction its order has next to no stiffness, since its layers or chains are hardly coupled or since couplings cancel, and a lone layer or chain of such spins never quite orders. So the Monte Carlo's figure is only an estimate: the temperature at which the order spreads across the finite sample that was simulated, or across one of its layers. Whether and where the real crystal orders would depend on its anisotropy and on quantum fluctuations, which are left out.", "The magnons are from linear spin-wave theory without anisotropy. The long waves' speed in the slowest direction couldn't be settled."]}, "run_times": {"this_property": ["r²SCAN+U single point, 16 runs (spin-polarised): from 25 s (40 atoms, 16 k-points) to 1.7 min (40 atoms, 18 k-points) on 16 vCPUs, summing to 15 min.", "r²SCAN+U single point (20 atoms, 36 k-points, spin-polarised): 78 s on 4 vCPUs (Intel Xeon).", "UppASD, classical Heisenberg Monte Carlo temperature scan with the model's ground state and spin waves (4 spins and 28 couplings per cell, supercells of some thousands of spins): 23 s on 16 vCPUs (Intel Xeon).", "Together these used 4.1 vCPU-hours."]}}